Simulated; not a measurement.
{"material": "amorphous Mg₄₅Si₄₀Ta₁₅ oxynitride with 8% N", "family": "silicate, aluminate and oxynitride glasses", "design": {"Al": 0, "Mg": 45, "Sr": 0, "La": 0, "Y": 0, "Sc": 0, "Ta": 15, "Ti": 0, "nitrogen": 8}, "nominal_atomic_percent": {"Mg": 17.56, "Si": 15.61, "Ta": 5.85, "O": 56.1, "N": 4.88}, "method": "A learned potential (a NEP fitted to r²SCAN) cooled 16 melts of about 399 atoms from 3789 K at 7 K/ps in LAMMPS. Anions were kept from pairing in the melts, and any percentage of N in the name is of the anions. The densities and neighbours are the potential's, at 300 K, over the 16 that stayed amorphous. The mean coordination counts the anions around a cation, which lie within 2.7 Å of Mg, 2.1 Å of Si and 2.6 Å of Ta, or 0.1 Å more for nitrogen. The neighbours are counted in the same way. The rest are means over small cells, which the potential quenched faster. r²SCAN in the DFT code relaxed the atoms without spin, in a cell whose volume the potential had set, and HSE06 was run on the result. A gap lies between a cell's highest filled and lowest empty levels at Γ, so tail and defect states count. The formation energy is from the elements' crystals and O₂ and N₂ molecules, with no correction. The quench is many orders of magnitude faster than any real melt's, and the glass has no hydrogen or pores, so a deposited film may be denser or lighter. This composition may crystallise, unmix or lose nitrogen when it is really melted.", "check_against_measurements": {"summary": "This method's density was compared with 56 measurements on bulk silicate, aluminate and oxynitride glasses, of which 23 were new after the potential's last refit. It was 4% low on average and 11% low at worst, in the only glass with Ta, and a change between two glasses was off by 3.7% (root mean square). Only one glass had Ti, and every one with nitrogen also had Mg, Sr, Sc, Y or La. The number density is the same quantity over the known mean mass, so it has the same errors. No deposited film was compared, and nor was any gap, formation energy or coordination number.", "properties": {"density": {"bar": "met", "least_change_taken_as_resolved": "8%"}, "number density": {"bar": "met", "least_change_taken_as_resolved": "8%"}}}, "density_g_per_cm3": {"mean": 3.785, "standard_error": 0.014}, "atoms_per_nm3": {"mean": 78.784, "standard_error": 0.273}, "mean_coordination": {"mean": 4.618, "standard_error": 0.014}, "formation_energy_ev_per_atom": {"mean": -2.769, "standard_error": 0.012}, "r2scan_gap_ev": {"mean": 3.639, "standard_error": 0.107}, "hse06_gap_ev": {"mean": 4.652, "standard_error": 0.113}, "each_glass_density_g_per_cm3": [3.785, 3.764, 3.792, 3.732, 3.849, 3.846, 3.706, 3.788, 3.771, 3.685, 3.811, 3.725, 3.91, 3.773, 3.822, 3.807], "neighbours": {"Mg": {"O": {"number": 4.621, "distance_angstrom": 2.091}, "N": {"number": 0.248, "distance_angstrom": 2.229}}, "Si": {"O": {"number": 3.522, "distance_angstrom": 1.638}, "N": {"number": 0.482, "distance_angstrom": 1.716}}, "Ta": {"O": {"number": 4.749, "distance_angstrom": 2.004}, "N": {"number": 0.749, "distance_angstrom": 2.017}}}, "small_cells": {"asked": 6, "relaxed": 6, "with_hse06": 6, "whose_relaxation_ended_early": 0, "with_crystalline_order": 0}, "run_times": ["a learned potential's quench at 7 K/ps in LAMMPS, 4 melts to a run, 4 runs (397 to 400 atoms): 2,843 to 4,220 s each on 4 vCPUs (AMD EPYC, Intel Xeon).", "a learned potential's quench of 6 small cells in LAMMPS (79 atoms): 208 s on 4 vCPUs (AMD EPYC).", "r²SCAN relaxation, 6 runs (79 to 82 atoms): 35 to 83 s each on 16 vCPUs (Intel Xeon).", "r²SCAN single point, 6 runs (79 to 82 atoms): 5 to 14 s each on 16 vCPUs (AMD EPYC, Intel Xeon).", "HSE06 single point, 6 runs (79 to 82 atoms): 20 to 41 s each on 16 vCPUs (Intel Xeon)."]}